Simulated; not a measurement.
{"formula": "CeIrH6", "space_group": "R-3m", "property": "effective masses", "method": {"name": "r²SCAN without spin–orbit coupling or phonons, as the bare bands' conductivity masses, averaged over each edge's carriers at 300 K", "program": "The DFT code and BoltzTraP2 26.3.1"}, "notes": ["A carrier's mass is the harmonic mean over directions.", "The distance to the next band is the least at one k-point, among the states within 0.1 eV of the edge.", "A density-of-states mass is that of one band with both spins which would hold as many carriers.", "Spin–orbit coupling on its heavy atoms can change the masses markedly.", "The moments are held in their order, which a real crystal may have lost at 300 K. Another order, even of nearly the same energy, can halve or double a heavy mass.", "Coordinates of k are in the reciprocal axes of the conventional cell.", "The remaining notes are on the crystal's structure and ground state.", "r²SCAN leaves the 4f electron of trivalent Ce at the Fermi level, which can make an insulator a metal. A partly filled 4f shell has several states in r²SCAN, and a calculation can end in one that is up to 0.1 eV per atom above the lowest.", "r²SCAN can choose the wrong magnetic order, or give one to a crystal that really has none."], "caution": "Some of these results are doubtful; see the notes after them.", "values": {"electron_mass_mₑ": 19, "electron_masses_by_direction_mₑ": {"in the ab plane": 18, "along c": 23}, "electron_density_of_states_mass_mₑ": 35, "effective_density_of_conduction_states_at_300_K_per_cm3": 5.2e+21, "conduction_bottom_at": "near k = (0.25, 0.25, 1.5)", "distance_to_the_next_conduction_band_of_its_spin_eV": 0.0, "distance_to_the_conduction_bottom_of_the_other_spin_eV": 0.64, "hole_mass_mₑ": 12, "hole_masses_by_direction_mₑ": {"in the ab plane": 16, "along c": 8.2}, "hole_density_of_states_mass_mₑ": 4.5, "effective_density_of_valence_states_at_300_K_per_cm3": 2.4e+20, "valence_top_at": "Γ", "distance_to_the_next_valence_band_of_its_spin_eV": 1.56, "distance_to_the_valence_top_of_the_other_spin_eV": 1.48}, "structure": {"cell": {"a": 4.625, "c": 11.838}, "sites": [["Ce", "3a", 0, 0, 0], ["Ir", "3b", 0, 0, 0.5], ["H", "18h", 0.1609, 0.8391, 0.2433]], "relaxed_in": "r²SCAN", "starting_structure": "a calculated one from the Open Quantum Materials Database"}, "ground_state": {"method": "r²SCAN", "program": "dft", "energy_above_hull_meV_per_atom": 0, "magnetic_order": "ferromagnetic", "kind_of_order_is_decided_in_this_method": false}, "notes_on_the_results": {"notes": ["HSE06 puts the conduction bottom at zone-boundary point k = (0, 0.5, 1), so the electrons' masses may differ from these.", "The gap of these bands, 0.91 eV, is well under HSE06's, 3.36, so their edges may be other states than the real ones, or have other shapes.", "The conduction band may be cerium's 4f, which r²SCAN misplaces.", "The remaining notes are on the crystal's structure and ground state.", "The magnetic order is undecided, since the lowest states are too close to rank with confidence.", "Beside the open 4f shell of trivalent Ce, the gap in r²SCAN usually opens at the 4f levels, and one of this size was typically a third of HSE06's in our tests."], "on_the_method": {"known_error": "We have no test on magnets or on bands as narrow as its electrons' and holes', whose masses depend strongly on the functional, and whose real carriers often hop as small polarons."}}, "run_times": {"this_property": ["r²SCAN single point with band energies, 3 runs (8 atoms, 8×8×8 k-mesh, spin-polarised): from 11 s (bands at 3 k-points) to 14 s (bands at 85 k-points) on 4 vCPUs (AMD EPYC), summing to 37 s.", "r²SCAN single point with band energies, 3 runs (8 atoms, 8×8×8 k-mesh, spin-polarised): from 11 s (bands at 320 k-points) to 15 s (bands at 298 k-points) on 16 vCPUs (AMD EPYC), summing to 38 s.", "BoltzTraP2, band interpolation and Boltzmann transport (8 atoms, 4 bands, 346 irreducible k-points): 8 s on 4 vCPUs (Intel Xeon).", "Together these used 13 vCPU-minutes."]}}